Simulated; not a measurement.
{"formula": "CsNa5Sb2", "space_group": "Immm", "property": "relaxed structure and formation energy", "method": {"name": "r²SCAN+rVV10", "program": "dft"}, "notes": ["A learned potential took the relaxation's first steps, and DFT finished it. No distortion of lower symmetry was looked for, except any that an order of spins or orbitals brings, so the crystal may be unstable against one.", "The values with spin–orbit coupling rest on a further run, with no atom moved. All the others leave it out.", "The hull is built from a list of measured and predicted phases of these elements, in the same method. Most of those were relaxed by a learned potential and then loosely by DFT, which in a few left the potential's cell as it was.", "A label such as Na1 counts that element's sites, in the structure's order.", "The formation energy is relative to bcc Cs, bcc Na and rhombohedral Sb.", "Our list of phases has no other structure of this formula, so none was compared.", "With spin–orbit coupling a gap in r²SCAN+rVV10 is usually too narrow, so it needn't be nearer the real one than the gap without."], "caution": "Some of these results are doubtful; see the notes after them.", "values": {"formation_energy_eV_per_atom": -0.516, "energy_above_hull_meV_per_atom": 48, "cohesive_energy_eV_per_atom": 2.02, "band_gap_eV": 0.48, "gap_is_direct": true, "least_direct_gap_eV": 0.48, "density_g_per_cm3": 2.68, "volume_Å3_per_atom": 38.05, "magnetic_order": "none", "formation_energy_with_spin_orbit_eV_per_atom": -0.517, "band_gap_with_spin_orbit_eV": 0.36, "least_direct_gap_with_spin_orbit_eV": 0.36, "dimensions_of_bonding": 3, "is_polar": false, "nearest_neighbours_Å": {"Na–Sb": 2.99, "Cs–Na": 4.05}, "neighbours": {"Cs": "14 Na (4 at 4.05, 2 at 4.69 and 8 at 4.71 Å) and 4 Sb at 4.10 Å", "Na1": "2 Sb at 2.99 Å (180° apart), 8 Na at 3.94 Å and 2 Cs at 4.69 Å", "Na2": "3 Sb (1 at 3.13 and 2 at 3.17 Å), 5 Na (2 at 3.27, 1 at 3.29 and 2 at 3.94 Å) and 3 Cs (1 at 4.05 and 2 at 4.71 Å)", "Sb": "7 Na (1 at 2.99, 2 at 3.13 and 4 at 3.17 Å) and 2 Cs at 4.10 Å"}, "lowest_mixture_of_other_formulas": [{"formula": "Na3Sb", "space_group": "P6_3/mmc", "share_of_atoms": 0.75, "formation_energy_eV_per_atom": -0.56, "structure_is_from": "the Materials Project"}, {"formula": "Cs2NaSb", "space_group": "P6_3/mmc", "share_of_atoms": 0.25, "formation_energy_eV_per_atom": -0.574, "structure_is_from": "OQMD"}], "energy_above_that_mixture_meV_per_atom": 48}, "structure": {"cell": {"a": 5.303, "b": 9.389, "c": 12.23}, "sites": [["Cs", "2a", 0, 0, 0], ["Na", "2d", 0.5, 0, 0.5], ["Na", "8l", 0, 0.1751, 0.3026], ["Sb", "4j", 0.5, 0, 0.2557]], "relaxed_in": "r²SCAN+rVV10", "before_relaxation": {"source": "a calculated one from the Alexandria database", "space_group": "Immm", "cell": {"a": 5.351, "b": 9.525, "c": 12.395}, "sites": [["Cs", "2a", 0, 0, 0], ["Na", "2d", 0.5, 0, 0.5], ["Na", "8l", 0, 0.175, 0.3032], ["Sb", "4j", 0.5, 0, 0.2554]]}}, "notes_on_the_results": {"notes": ["With a gap as narrow as this crystal's, r²SCAN+rVV10 can put the wrong valley lowest, as it does in Ge.", "The relaxed crystal is itself among the listed phases, one from Alexandria.", "No moments survive from a start with parallel spins.", "The band gap is direct, at Γ.", "In r²SCAN+rVV10, a gap as narrow as this crystal's is often half the real one, or less."], "on_the_method": {"known_error": "On compounds with a large volume per atom in our tests, it missed measured formation enthalpies by 0.06 eV per atom and volumes by 1.7% on average. Its competing phases and elements may have used any of our builds. Put on one zero, their energies agreed within 0.13 meV per atom in nine of ten, but about one magnetic run in fifty ended in another state."}}, "run_times": {"relaxation_and_ground_state": ["The learned potential PET-MAD, first guess at the structure, which DFT may not use (8 atoms): 10 s on 4 vCPUs (Intel Xeon).", "r²SCAN+rVV10 single point, 2 runs (8 atoms, 45 k-points): 8 s and 15 s (spin-polarised) on 4 vCPUs (Intel Xeon).", "r²SCAN+rVV10 relaxation, 2 runs (8 atoms): 10 s (135 k-points, 2 steps) and 19 s (72 k-points, 6 steps) on 16 vCPUs (Intel Xeon).", "r²SCAN+rVV10 single point with band energies (8 atoms, 80 k-points, bands at 76 k-points): 14 s on 16 vCPUs (Intel Xeon).", "r²SCAN+rVV10 single point with band energies, 2 runs (8 atoms, 80 k-points): 11 s (bands at 7 k-points) and 12 s (bands at 4 k-points) on 4 vCPUs (Intel Xeon).", "r²SCAN+rVV10+SOC single point with band energies, 2 runs (8 atoms, 45 k-points): 10 s (with a search for the band edges over many further k-points) and 12 s (bands at 11 k-points) on 16 vCPUs (Intel Xeon).", "Together these used 21 vCPU-minutes."]}}